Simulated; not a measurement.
{"formula": "Pd8AgTe2", "space_group": "C2/m", "property": "electric field gradients and quadrupole couplings", "method": {"name": "r²SCAN", "program": "our DFT code", "known_error": "In our tests on 74 crystals, 83 quadrupole couplings of various elements lay typically 10% from the measured ones, and within 25% four times in five, though small ones can be far off."}, "notes": ["The gradients are for atoms at rest. Vzz is the tensor's principal value of largest size. A coupling is the size of eQVzz/h, for the isotope's tabulated quadrupole moment Q (Stone, IAEA, INDC(NDS)-0833, 2021). A site's number counts its element's sites in the structure's order.", "Spin–orbit coupling is left out, which can move the gradients at and beside Te. In our tests it moved some heavy elements' by next to nothing, and Bi's in Bi₂Se₃ by over half."], "caution": "Some of these results are doubtful; see the notes after them.", "values": {"sites": {"Pd1": {"Vzz_1e21_V_per_m2": -4.44, "asymmetry": 0.01, "Vzz_axis": "at 83° to its shortest bond (to Te)", "isotope": "105Pd", "quadrupole_coupling_size_MHz": 70.8, "highest_NQR_line_MHz": 21.3}, "Pd2": {"Vzz_1e21_V_per_m2": 4.01, "asymmetry": 0.65, "Vzz_axis": "at 35° to its shortest bond (to Te)", "isotope": "105Pd", "quadrupole_coupling_size_MHz": 64.1, "highest_NQR_line_MHz": 18.0}, "Pd3": {"Vzz_1e21_V_per_m2": 2.33, "asymmetry": 0.18, "Vzz_axis": "at 62° to its shortest bond (to Te)", "isotope": "105Pd", "quadrupole_coupling_size_MHz": 37.2, "highest_NQR_line_MHz": 11.1}, "Pd4": {"Vzz_1e21_V_per_m2": 4.33, "asymmetry": 0.43, "Vzz_axis": "along its bonds to Pd and Te", "isotope": "105Pd", "quadrupole_coupling_size_MHz": 69.1, "highest_NQR_line_MHz": 20.1}, "Ag": {"Vzz_1e21_V_per_m2": -1.38, "asymmetry": 0.76}, "Te": {"Vzz_1e21_V_per_m2": -7.61, "asymmetry": 0.84}}}, "structure": {"cell": {"a": 15.133, "b": 4.125, "c": 6.322, "beta": 109.71}, "sites": [["Pd", "4i", 0.0856, 0, 0.4612], ["Pd", "4i", 0.177, 0, 0.9363], ["Pd", "4i", 0.3581, 0, 0.7928], ["Pd", "4i", 0.4638, 0, 0.258], ["Ag", "2a", 0, 0, 0], ["Te", "4i", 0.3068, 0, 0.3373]], "relaxed_in": "r²SCAN", "starting_structure": "a calculated one from the Alexandria database"}, "ground_state": {"method": "r²SCAN", "program": "our DFT code", "energy_above_hull_meV_per_atom": 13, "magnetic_order": "none"}, "notes_on_the_results": {"notes": ["By Löwdin's projections, Pd1's d orbitals hold 9.39 electrons, and dxy + dx²−y² − (dxz + dyz)/2 − dz² is −0.12, with z along the axis of Vzz; Pd2's d orbitals hold 9.40 electrons, and dxy + dx²−y² − (dxz + dyz)/2 − dz² is +0.09, with z along the axis of Vzz; Pd4's d orbitals hold 9.40 electrons, and dxy + dx²−y² − (dxz + dyz)/2 − dz² is +0.14, with z along the axis of Vzz. These counts move charge from anions to cations, so they compare only between sites with like neighbours, and to about 0.03 electron. A positive imbalance makes Vzz more positive, but uneven p orbitals, which aren't counted, often outweigh it.", "The gradient at Pd1, Pd2, Pd3 and Pd4 is what is left of large parts that cancel. In our repeats of gradients over 0.3 × 10²¹ V/m² that passed our other checks, our DFT code's and VASP's sizes differed by over a quarter at 3 of 36 sites of Pd and 12 of 55 of Pt.", "At Ag and Te, a coarser mesh of k-points may change the gradient by up to a quarter, or by 0.04 × 10²¹ V/m² where it is small.", "Where the asymmetry is near 1, Vzz's sign and axis say little."]}, "run_times": {"this_property": ["Our DFT code, r²SCAN single point with electric field gradients, 2 runs (11 atoms): 16 s (512 k-points) and 31 s (1,080 k-points) on 16 vCPUs (AMD EPYC).", "Our DFT code, r²SCAN single point (11 atoms, 512 k-points): 23 s on 16 vCPUs (AMD EPYC).", "Together these used 19 vCPU-minutes."]}}